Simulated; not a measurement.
{"subject": "A step of wet etching: the Si–Si bond of Si(OH)₃–Si(GeH₃)₃, attacked in water by peracetic acid, as an oxidant, with 3 further water molecules", "context": "The cluster is a free molecule that stands for one site of SiGe, with no lattice to hold it. The etchant is met in mixtures of HF, H₂O₂ and acetic acid. Clusters and etchants are crossed systematically, so this needn't be a workable etch, and one step's rate isn't a film's etch rate.", "cluster_smiles": "O[Si:1](O)(O)[Si:2]([GeH3])([GeH3])[GeH3]", "etchant_smiles": "[OH:3][O:4]C(C)=O", "numbered_atoms": "1 is the centre, 2 leaves it, and 3 or an atom like it attacks, and parts from 4. Protons on N, O, S and halogens are free to move, so the names are of the starting forms.", "total_charge": 0, "method": {"search": "A learned potential (OrbMol-v2), with a correction for the solvent that we fitted to DFT, searched at random for the complexes, intermediates and saddles, with protons passing directly or by way of the other molecules. It kept only paths on which the named etchant breaks the named bond, though a water may bind the centre too, and which leave the cluster's other bonds whole. So an attack by another of the molecules, on another bond or on a capping group may be faster. Most of that search ran on a quicker network that we taught to copy the potential, which then refined the lowest. All structures are closed shells, so no path by way of radicals, or of the solid's own electrons and holes, was searched.", "structures_and_vibrations": "B3LYP-D4 in PySCF, in a C-PCM continuum of water with SMD's radii (but at least 2 Å for metals), then converged the lowest candidates, followed each saddle downhill to both its ends by relaxations in short steps, and gave the vibrations, by differences of its forces. Its basis is def2-SVP on H to F, and def2-TZVP on heavier atoms without the main groups' f functions, with diffuse functions on N, chalcogens and halogens. Every structure, vibration and energy here is from DFT or beyond. ", "energies": "Final energies are single points by PySCF, in the def2-TZVPD basis with density fitting, in SMD's continuum of water at 25 °C, with SMD18's radii for Br and I and at least 2 Å for each metal. Elements past Kr have def2's scalar-relativistic core potentials, and there is no other relativity, no spin–orbit coupling and no counterpoise correction. The second continuum is C-PCM, with 1.2 times the van der Waals radii (1.32 Å for H, and at least 2.4 Å for metals) and no surface tensions. The values in a vacuum are on the same structures. There most ions with two or more negative charges don't bind their last electrons, which only the basis holds in.", "charges_and_bond_orders": "Charges, Wiberg's bond orders (both in intrinsic atomic orbitals) and frontier levels are ωB97M-V's in SMD. Atoms are numbered by their lines in that point's own structure, and angles are in degrees.", "free_energies": "A free energy adds to each method's energy the zero-point and thermal terms of a rigid rotor and harmonic oscillator, with Grimme's free-rotor entropy for soft modes, at 1 mol/L. Each state is the lowest arrangement that was found for it, with no symmetry number or entropy of conformers, so values are for one bond. Changes of conformer and of hydrogen bonds, the moves of protons away from an intermediate's centre or within the reactants' and products' complexes, and a metal's uptake of water are all taken to be fast.", "barriers_and_rates": "The barrier is the largest rise in free energy along the path, from the separate reactants, their complex, or any intermediate that is reached before that rise's top. B3LYP-D4, with estimated thermal terms, judges which minima off the path are so reached. But where such a minimum seemed deep enough to raise the barrier, and its way in lay within about 30 kJ/mol of that top, ωB97M-V at 25 °C settles it for all methods. Every method's barrier is along the path that is lowest by ωB97M-V, which needn't be its own lowest. Rates are Eyring's, with no tunnelling or recrossing. The continuum is that of pure water at 25 °C at every temperature, which is a rough stand-in for a hot or concentrated bath, and its own entropy is counted in the energy. Bringing molecules together costs a gas's entropy here, so a barrier from the separate reactants probably grows too fast with temperature, by roughly 15 kJ/mol in 100 K, and these rates give no reliable activation energy."}, "known_errors": "These calculations missed their check against measurements, in every method. On 31 measured rates of molecules in water, ωB97M-V's barriers are 13 kJ/mol (17%) off on average, which is over a hundredfold in rate. It orders 49 of 53 clearly different pairs of molecules' rates rightly, but its differences are about as far off as the measured ones are large. Against 19 etch rates of Si, Ge and their compounds, each taken as one site's barrier, it's 27 kJ/mol (30%) off, and orders only 16 of 21 clear pairs rightly, so it doesn't predict selectivities. Its 22 activation energies are 30 kJ/mol (51%) too low on average. No molecule tested an oxidation, fluoride's attack on Si, or any bond of Si or Ge but Si–O, and nothing tested HfO₂, ZrO₂, a low-k film or any III–V compound but AlN. For Si–Si and Si–H bonds, ωB97M-V's barriers are 4 kJ/mol (5%) off on average against five etch rates of silicon, in baths with no oxidant. In our oxidations by peroxides, ωB97M-V is on average 14 kJ/mol (about 12% of the barrier) above CCSD(T) at 100 highest saddles whose O–O is over 1.7 Å, by up to 49, but on average level with it at 292 shorter ones. So a barrier with a long O–O is probably too high, and its choice between two mechanisms with unlike O–O lengths is unreliable. The products' complex is the lowest oxidised form that was found, which may lie further steps beyond the last saddle. In our own tests, three new searches in place of the one, with an earlier and less thorough way of following them up, moved 102 barriers by 4 kJ/mol (6%) on average, 13 of them by over 10, and by at most 26. Converging and vibrating the structures again in a triple-zeta basis on every atom moved 21 smaller cases' barriers by 1.2 kJ/mol (1.4%) on average, and by at most 4. The forces leave out the grid's response. Adding it, on a finer grid, moved 34 structures' free energies by 0.3 kJ/mol on average (0.4% of a typical barrier), and by at most 3.", "separate_reactants": {"about": "The zero of every level is the cluster alone at 1 mol/L, and the etchant together with its waters at 1 mol/L, each in the continuum.", "cluster": {"centre": "Si2", "centre's_charge": 1.58, "centre's_neighbours": [{"atoms": "Si2–Si5", "group": "Si(Ge)(Ge)(Ge), which leaves", "length_ang": 2.329, "bond_order": 0.88, "charge": -0.16}, {"atoms": "Si2–O1", "group": "OH", "length_ang": 1.65, "bond_order": 0.76, "charge": -0.91, "hydrogen_bonds_accepted": 0, "angle_from_the_leaving_atom": 106}, {"atoms": "Si2–O3", "group": "OH", "length_ang": 1.651, "bond_order": 0.74, "charge": -0.91, "hydrogen_bonds_accepted": 0, "angle_from_the_leaving_atom": 114}, {"atoms": "Si2–O4", "group": "OH", "length_ang": 1.651, "bond_order": 0.74, "charge": -0.91, "hydrogen_bonds_accepted": 0, "angle_from_the_leaving_atom": 113}], "highest_filled_eV": -9.488, "lowest_empty_eV": 0.775}, "etchant_with_its_waters": {"molecules": "C₂H₄O₃ + 3 H₂O", "highest_filled_eV": -11.032}}, "mechanism": "oxidation in several steps", "lowest_path_found": [{"point": "the reactants' complex", "molecules": "Ge₃Si₂H₁₂O₃ + C₂H₄O₃ + 3 H₂O", "free_energy_at_25_C_kJ_per_mol": {"ωB97M-V": 11.2, "PBE0-D3(BJ)": 5.7, "r²SCAN-D4": 8.7, "LC-ωPBE-D3(BJ)": 10.6, "ωB97M-V in C-PCM": 26.7}, "energy_without_thermal_terms_by_ωB97M-V_kJ_per_mol": -57.5, "centre": "Si2", "centre's_charge": 1.59, "centre's_neighbours": [{"atoms": "Si2–Si5", "group": "Si(Ge)(Ge)(Ge), which leaves", "length_ang": 2.338, "bond_order": 0.86, "charge": -0.17}, {"atoms": "Si2–O1", "group": "OH", "length_ang": 1.635, "bond_order": 0.78, "charge": -0.93, "hydrogen_bonds_accepted": 0, "angle_from_the_leaving_atom": 112}, {"atoms": "Si2–O3", "group": "OH", "length_ang": 1.656, "bond_order": 0.72, "charge": -0.9, "hydrogen_bonds_accepted": 1, "angle_from_the_leaving_atom": 111}, {"atoms": "Si2–O4", "group": "OH", "length_ang": 1.651, "bond_order": 0.74, "charge": -0.88, "hydrogen_bonds_accepted": 1, "angle_from_the_leaving_atom": 112}], "imaginary_modes_counted_as_real_per_cm": ["8i"]}, {"point": "saddle 1", "what": "Between the two ends of its descents, Si2–O9 forms and H33 moves from O9 to O14.", "unstable_mode_per_cm": "406i", "that_mode_mostly_changes": ["O9–H33", "O14–H33"], "free_energy_at_25_C_kJ_per_mol": {"ωB97M-V": 71.5, "PBE0-D3(BJ)": 72.2, "r²SCAN-D4": 62.0, "LC-ωPBE-D3(BJ)": 72.9, "ωB97M-V in C-PCM": 87.2}, "energy_without_thermal_terms_by_ωB97M-V_kJ_per_mol": 7.0, "centre": "Si2", "centre's_charge": 1.56, "centre's_neighbours": [{"atoms": "Si2–Si5", "group": "Si(Ge)(Ge)(Ge), which leaves", "length_ang": 2.35, "bond_order": 0.85, "charge": -0.14}, {"atoms": "Si2–O1", "group": "OH", "length_ang": 1.679, "bond_order": 0.69, "charge": -0.87, "hydrogen_bonds_accepted": 1, "angle_from_the_leaving_atom": 119}, {"atoms": "Si2–O3", "group": "OH", "length_ang": 1.664, "bond_order": 0.73, "charge": -0.9, "hydrogen_bonds_accepted": 0, "angle_from_the_leaving_atom": 118}, {"atoms": "Si2–O4", "group": "OH", "length_ang": 1.7, "bond_order": 0.65, "charge": -0.94, "hydrogen_bonds_accepted": 0, "angle_from_the_leaving_atom": 100}, {"atoms": "Si2–O9", "group": "O(O)", "length_ang": 2.21, "bond_order": 0.24, "charge": -0.45, "hydrogen_bonds_accepted": 1, "angle_from_the_leaving_atom": 81}], "other_changing_bonds": [{"atoms": "O9–H33", "length_ang": 1.268, "bond_order": 0.37}, {"atoms": "O14–H33", "length_ang": 1.156, "bond_order": 0.48}]}, {"point": "intermediate 1", "what": "an adduct", "molecules": "Ge₃Si₂C₂H₁₅O₆⁻ + H₃O⁺ + 2 H₂O", "free_energy_at_25_C_kJ_per_mol": {"ωB97M-V": 59.3, "PBE0-D3(BJ)": 55.5, "r²SCAN-D4": 43.5, "LC-ωPBE-D3(BJ)": 64.4, "ωB97M-V in C-PCM": 70.8}, "energy_without_thermal_terms_by_ωB97M-V_kJ_per_mol": -12.4, "centre": "Si2", "centre's_charge": 1.57, "centre's_neighbours": [{"atoms": "Si2–Si5", "group": "Si(Ge)(Ge)(Ge), which leaves", "length_ang": 2.377, "bond_order": 0.78, "charge": -0.13}, {"atoms": "Si2–O1", "group": "OH", "length_ang": 1.679, "bond_order": 0.72, "charge": -0.91, "hydrogen_bonds_accepted": 0, "angle_from_the_leaving_atom": 125}, {"atoms": "Si2–O3", "group": "OH", "length_ang": 1.685, "bond_order": 0.68, "charge": -0.88, "hydrogen_bonds_accepted": 1, "angle_from_the_leaving_atom": 117}, {"atoms": "Si2–O4", "group": "OH", "length_ang": 1.772, "bond_order": 0.52, "charge": -0.85, "hydrogen_bonds_accepted": 1, "angle_from_the_leaving_atom": 94}, {"atoms": "Si2–O9", "group": "O(O)", "length_ang": 1.852, "bond_order": 0.49, "charge": -0.54, "hydrogen_bonds_accepted": 0, "angle_from_the_leaving_atom": 80}]}, {"point": "saddle 2", "what": "Between the two ends of its descents, H18 moves from O14 to O3.", "unstable_mode_per_cm": "566i", "that_mode_mostly_changes": ["O3–H18", "O14–H18"], "free_energy_at_25_C_kJ_per_mol": {"ωB97M-V": 52.9, "PBE0-D3(BJ)": 49.2, "r²SCAN-D4": 37.8, "LC-ωPBE-D3(BJ)": 56.0, "ωB97M-V in C-PCM": 62.9}, "energy_without_thermal_terms_by_ωB97M-V_kJ_per_mol": -11.7, "note": "By ωB97M-V, with the thermal terms, it lies under a neighbouring minimum, and so is no barrier from that side.", "centre": "Si2", "centre's_charge": 1.56, "centre's_neighbours": [{"atoms": "Si2–Si5", "group": "Si(Ge)(Ge)(Ge), which leaves", "length_ang": 2.369, "bond_order": 0.8, "charge": -0.13}, {"atoms": "Si2–O1", "group": "OH", "length_ang": 1.68, "bond_order": 0.69, "charge": -0.88, "hydrogen_bonds_accepted": 1, "angle_from_the_leaving_atom": 118}, {"atoms": "Si2–O3", "group": "OH", "length_ang": 1.82, "bond_order": 0.46, "charge": -0.78, "hydrogen_bonds_accepted": 1, "angle_from_the_leaving_atom": 94}, {"atoms": "Si2–O4", "group": "OH", "length_ang": 1.674, "bond_order": 0.72, "charge": -0.91, "hydrogen_bonds_accepted": 0, "angle_from_the_leaving_atom": 124}, {"atoms": "Si2–O9", "group": "O(O)", "length_ang": 1.834, "bond_order": 0.51, "charge": -0.54, "hydrogen_bonds_accepted": 0, "angle_from_the_leaving_atom": 82}], "other_changing_bonds": [{"atoms": "O3–H18", "length_ang": 1.212, "bond_order": 0.41}, {"atoms": "O14–H18", "length_ang": 1.2, "bond_order": 0.43}]}, {"point": "intermediate 2", "what": "an adduct", "molecules": "Ge₃Si₂C₂H₁₆O₆ + 3 H₂O", "free_energy_at_25_C_kJ_per_mol": {"ωB97M-V": 43.6, "PBE0-D3(BJ)": 45.1, "r²SCAN-D4": 35.5, "LC-ωPBE-D3(BJ)": 48.9, "ωB97M-V in C-PCM": 53.0}, "energy_without_thermal_terms_by_ωB97M-V_kJ_per_mol": -28.0, "centre": "Si2", "centre's_charge": 1.55, "centre's_neighbours": [{"atoms": "Si2–Si5", "group": "Si(Ge)(Ge)(Ge), which leaves", "length_ang": 2.367, "bond_order": 0.82, "charge": -0.13}, {"atoms": "Si2–O1", "group": "OH", "length_ang": 1.668, "bond_order": 0.73, "charge": -0.91, "hydrogen_bonds_accepted": 0, "angle_from_the_leaving_atom": 125}, {"atoms": "Si2–O3", "group": "OH₂", "length_ang": 1.871, "bond_order": 0.41, "charge": -0.72, "hydrogen_bonds_accepted": 0, "angle_from_the_leaving_atom": 94}, {"atoms": "Si2–O4", "group": "OH", "length_ang": 1.676, "bond_order": 0.7, "charge": -0.88, "hydrogen_bonds_accepted": 1, "angle_from_the_leaving_atom": 117}, {"atoms": "Si2–O9", "group": "O(O)", "length_ang": 1.818, "bond_order": 0.52, "charge": -0.54, "hydrogen_bonds_accepted": 0, "angle_from_the_leaving_atom": 83}]}, {"point": "saddle 3", "what": "Between the two ends of its descents, Si5–O9 forms, Si2–Si5 breaks, O9–O10 breaks and H36 moves from O3 to O15.", "unstable_mode_per_cm": "425i", "that_mode_mostly_changes": ["O9–O10", "Si5–O9"], "free_energy_at_25_C_kJ_per_mol": {"ωB97M-V": 68.7, "PBE0-D3(BJ)": 57.8, "r²SCAN-D4": 29.4, "LC-ωPBE-D3(BJ)": 86.1, "ωB97M-V in C-PCM": 76.7}, "energy_without_thermal_terms_by_ωB97M-V_kJ_per_mol": 0.4, "centre": "Si2", "centre's_charge": 1.61, "centre's_neighbours": [{"atoms": "Si2–Si5", "group": "Si(Ge)(Ge)(Ge), which leaves", "length_ang": 2.427, "bond_order": 0.68, "charge": -0.09}, {"atoms": "Si2–O1", "group": "OH", "length_ang": 1.664, "bond_order": 0.73, "charge": -0.91, "hydrogen_bonds_accepted": 0, "angle_from_the_leaving_atom": 127}, {"atoms": "Si2–O3", "group": "OH₂", "length_ang": 1.824, "bond_order": 0.44, "charge": -0.72, "hydrogen_bonds_accepted": 0, "angle_from_the_leaving_atom": 94}, {"atoms": "Si2–O4", "group": "OH", "length_ang": 1.667, "bond_order": 0.7, "charge": -0.89, "hydrogen_bonds_accepted": 1, "angle_from_the_leaving_atom": 116}, {"atoms": "Si2–O9", "group": "O(O)", "length_ang": 1.749, "bond_order": 0.6, "charge": -0.55, "hydrogen_bonds_accepted": 0, "angle_from_the_leaving_atom": 72}], "other_changing_bonds": [{"atoms": "O3–H36", "length_ang": 1.026, "bond_order": 0.64}, {"atoms": "Si5–O9", "length_ang": 2.514, "bond_order": 0.15}, {"atoms": "O9–O10", "length_ang": 1.633, "bond_order": 0.74}, {"atoms": "O15–H36", "length_ang": 1.532, "bond_order": 0.19}]}, {"point": "the products' complex", "molecules": "Ge₃Si₂H₁₂O₄ + C₂H₄O₂ + 3 H₂O", "free_energy_at_25_C_kJ_per_mol": {"ωB97M-V": -508.8, "PBE0-D3(BJ)": -486.6, "r²SCAN-D4": -494.5, "LC-ωPBE-D3(BJ)": -499.1, "ωB97M-V in C-PCM": -497.4}, "energy_without_thermal_terms_by_ωB97M-V_kJ_per_mol": -583.3, "centre": "Si2", "centre's_charge": 1.93, "centre's_neighbours": [{"atoms": "Si2–Si5", "group": "Si(Ge)(Ge)(Ge)(O), which leaves", "length_ang": 3.191, "bond_order": 0, "charge": 0.63}, {"atoms": "Si2–O1", "group": "OH", "length_ang": 1.626, "bond_order": 0.79, "charge": -0.93, "hydrogen_bonds_accepted": 0}, {"atoms": "Si2–O3", "group": "OH", "length_ang": 1.652, "bond_order": 0.7, "charge": -0.9, "hydrogen_bonds_accepted": 1}, {"atoms": "Si2–O4", "group": "OH", "length_ang": 1.628, "bond_order": 0.77, "charge": -0.92, "hydrogen_bonds_accepted": 0}, {"atoms": "Si2–O9", "group": "O(Si)", "length_ang": 1.623, "bond_order": 0.72, "charge": -1.0, "hydrogen_bonds_accepted": 0}]}], "barrier": {"at_25_C_kJ_per_mol": {"ωB97M-V": 71.5, "PBE0-D3(BJ)": 72.2, "r²SCAN-D4": 62.0, "LC-ωPBE-D3(BJ)": 86.1, "ωB97M-V in C-PCM": 87.2}, "range_over_the_methods_kJ_per_mol": 25.2, "that_range_as_percent_of_ωB97M-V's_barrier": 35, "by_ωB97M-V_it_runs": "from the separate reactants to saddle 1", "its_parts_by_ωB97M-V_kJ_per_mol": {"energy_in_a_vacuum": 22.8, "the_continuum": -15.8, "zero_point_energy": 3.0, "thermal_enthalpy": -2.7, "minus_T_times_entropy": 64.2}, "the_same_rise_by_the_structures'_B3LYP-D4_kJ_per_mol": 72.9}, "rates": [{"celsius": 25, "barrier_by_ωB97M-V_kJ_per_mol": 71.5, "log10_of_the_rate_per_second_with_1_mol_per_L_of_etchant": {"ωB97M-V": 0.3, "PBE0-D3(BJ)": 0.1, "r²SCAN-D4": 1.9, "LC-ωPBE-D3(BJ)": -2.3, "ωB97M-V in C-PCM": -2.5}, "log10_of_the_dilute_rate_constant_from_the_separate_reactants_by_ωB97M-V_L_per_mol_s": 0.3}, {"celsius": 80, "barrier_by_ωB97M-V_kJ_per_mol": 83.3, "log10_of_the_rate_per_second_with_1_mol_per_L_of_etchant": {"ωB97M-V": 0.5, "PBE0-D3(BJ)": 0.4, "r²SCAN-D4": 1.9, "LC-ωPBE-D3(BJ)": -1.6, "ωB97M-V in C-PCM": -1.8}}], "net_reaction": {"about": "That bond's reaction with the neutral reagent, between separate molecules in the continuum with no explicit water, each at 1 mol/L but for water, which is pure. The path's own products may differ from these, as by taking up water. Against eight measured equilibria, ωB97M-V's net reactions are 28 kJ/mol (109%) too favourable for the four in which HF replaces a borate's OH, and 6 (47%) off on average for the rest.", "smiles": "CC(=O)OO + O[Si](O)(O)[Si]([GeH3])([GeH3])[GeH3] >> CC(=O)O + O[Si](O)(O)O[Si]([GeH3])([GeH3])[GeH3]", "free_energy_at_25_C_kJ_per_mol": {"ωB97M-V": -518.5, "PBE0-D3(BJ)": -490.7, "r²SCAN-D4": -498.9, "LC-ωPBE-D3(BJ)": -508.2, "ωB97M-V in C-PCM": -515.6}, "energy_without_thermal_terms_by_ωB97M-V_kJ_per_mol": -524.2}, "other_saddles_or_held_points": {"about": "These are the structures' own B3LYP-D4 energies, with no thermal terms, above the reactants' complex. None is on the paths above.", "list": [{"between": ["the reactants' complex", "intermediate 2"], "is_a_saddle": true, "energy_kJ_per_mol": 72.5, "changing_bonds_ang": ["Si–O 2.39", "O–H 1.47", "O–H 1.05"]}]}, "starts_in_the_search": 7476, "series": ["Si(OH)₃ bound to a larger piece of Si or SiGe, in which what changes is the group that leaves", "Si(OH)₃–Si(GeH₃)₃ with each etchant"], "structures_ang": {"the separate cluster": ["O 0.685 -2.444 1.155", "Si 1.190 -0.873 1.111", "O 2.767 -0.754 0.640", "O 1.292 -0.220 2.624", "Si -0.295 0.252 -0.286", "Ge -2.520 -0.065 0.530", "Ge 0.277 2.573 -0.253", "Ge -0.091 -0.610 -2.506", "H 1.183 -3.085 1.688", "H 3.009 -1.100 -0.233", "H 0.480 -0.151 3.148", "H -2.921 -1.553 0.449", "H -2.626 0.385 2.003", "H -3.529 0.755 -0.300", "H 1.730 2.781 -0.730", "H 0.150 3.146 1.174", "H -0.656 3.377 -1.182", "H -1.044 0.130 -3.468", "H -0.436 -2.113 -2.544", "H 1.353 -0.431 -3.022"], "the reactants' complex": ["O 0.685 0.537 -2.819", "Si 0.259 -0.107 -1.378", "O -1.380 -0.342 -1.417", "O 0.934 -1.610 -1.267", "Si 0.883 1.249 0.421", "Ge 0.511 0.105 2.489", "Ge 3.175 1.901 0.221", "Ge -0.451 3.237 0.422", "O -0.802 -3.554 -0.825", "O -0.807 -3.687 0.597", "C -1.660 -2.840 1.220", "C -1.763 -3.179 2.674", "O -2.262 -1.953 0.649", "O -0.625 2.793 -3.444", "O -2.937 1.692 -2.464", "O 3.019 -2.045 0.310", "H -0.099 -2.852 -0.986", "H -1.763 -0.932 -0.728", "H 3.610 -1.273 0.296", "H 1.323 0.765 3.625", "H 0.928 -1.377 2.401", "H -0.980 0.156 2.879", "H 3.418 2.611 -1.127", "H 4.136 0.694 0.297", "H 3.561 2.875 1.355", "H -1.952 2.896 0.329", "H -0.220 4.032 1.726", "H -0.090 4.163 -0.760", "H 0.261 1.402 -3.082", "H -0.894 -3.752 3.021", "H -1.875 -2.251 3.249", "H -2.670 -3.791 2.809", "H -1.517 2.499 -3.130", "H -0.365 3.496 -2.828", "H -2.479 0.910 -2.076", "H -3.505 1.331 -3.162", "H 1.748 -1.755 -0.701", "H 2.645 -2.043 1.207"], "saddle 1": ["O 0.527 0.629 2.427", "Si -0.746 1.155 1.467", "O -2.267 0.560 1.788", "O -0.913 2.648 2.263", "Si -0.306 1.890 -0.721", "Ge -1.513 3.935 -1.040", "Ge 2.010 2.446 -0.965", "Ge -0.991 0.443 -2.497", "O -0.424 -0.811 0.510", "O -0.537 -1.903 1.453", "C -1.220 -2.972 0.982", "C -1.795 -2.906 -0.394", "O -1.304 -3.918 1.746", "O 1.755 -1.385 -0.377", "O 1.895 -4.030 -0.197", "O 3.003 -0.171 1.574", "H 0.689 1.225 3.176", "H -2.503 -0.267 1.344", "H -1.718 3.150 2.071", "H -0.941 5.074 -0.168", "H -3.006 3.773 -0.673", "H -1.440 4.389 -2.515", "H 2.579 2.999 0.361", "H 2.866 1.233 -1.379", "H 2.195 3.538 -2.043", "H -0.980 1.221 -3.834", "H -0.081 -0.789 -2.669", "H -2.434 -0.057 -2.268", "H 2.138 0.173 1.912", "H -2.466 -2.039 -0.481", "H -2.338 -3.836 -0.598", "H -0.991 -2.763 -1.130", "H 0.707 -1.084 0.005", "H 1.825 -2.382 -0.307", "H 1.376 -4.348 0.560", "H 1.485 -4.453 -0.969", "H 3.489 0.613 1.277", "H 2.375 -0.981 0.308"], "intermediate 1": ["O -2.034 -1.443 1.460", "Si -0.782 -0.569 0.760", "O 0.471 -0.040 1.755", "O -1.652 0.948 1.048", "Si -0.535 -0.182 -1.573", "Ge -2.355 1.089 -2.463", "Ge 1.492 1.054 -1.867", "Ge -0.332 -2.124 -2.951", "O 0.135 -2.102 0.271", "O 0.353 -3.136 1.306", "C 1.545 -3.063 1.907", "C 1.788 -4.252 2.789", "O 2.328 -2.139 1.743", "O 1.412 2.447 2.199", "O -0.422 4.360 -1.244", "O -0.754 3.268 1.106", "H -1.938 -2.404 1.401", "H 1.108 1.505 2.101", "H -2.587 0.928 0.797", "H -2.603 2.405 -1.691", "H -3.674 0.282 -2.411", "H -2.107 1.461 -3.944", "H 1.621 1.637 -3.294", "H 2.711 0.132 -1.632", "H 1.616 2.231 -0.876", "H 1.033 -2.821 -2.761", "H -1.433 -3.161 -2.626", "H -0.465 -1.782 -4.456", "H 1.456 2.610 3.154", "H 0.873 -4.830 2.962", "H 2.532 -4.894 2.289", "H 2.216 -3.908 3.741", "H 0.154 3.095 1.544", "H 0.433 4.083 -1.610", "H -1.081 3.984 -1.851", "H 1.253 -0.625 1.713", "H -0.608 3.662 0.184", "H -1.167 2.297 1.019"], "saddle 2": ["O 0.583 -0.033 1.741", "Si -0.701 -0.559 0.795", "O -1.536 1.022 1.132", "O -1.978 -1.338 1.546", "Si -0.575 -0.172 -1.539", "Ge -2.470 1.040 -2.354", "Ge 1.415 1.088 -1.954", "Ge -0.412 -2.144 -2.878", "O 0.134 -2.119 0.314", "O 0.345 -3.128 1.366", "C 1.562 -3.084 1.924", "C 1.791 -4.262 2.823", "O 2.368 -2.193 1.712", "O -0.633 3.255 1.069", "O -0.567 4.376 -1.362", "O 1.688 2.443 2.025", "H 1.351 -0.637 1.693", "H -1.088 2.145 1.050", "H -1.951 -2.304 1.490", "H -2.746 2.334 -1.557", "H -3.750 0.175 -2.275", "H -2.275 1.437 -3.835", "H 1.474 1.595 -3.414", "H 2.658 0.199 -1.720", "H 1.546 2.317 -1.032", "H 0.965 -2.828 -2.726", "H -1.494 -3.177 -2.489", "H -0.604 -1.829 -4.381", "H -0.578 3.644 0.150", "H 0.860 -4.796 3.048", "H 2.484 -4.947 2.307", "H 2.274 -3.916 3.748", "H 0.301 3.120 1.409", "H 0.220 4.068 -1.840", "H -1.314 4.015 -1.867", "H -2.484 1.041 0.929", "H 1.807 2.632 2.968", "H 1.328 1.521 1.985"], "intermediate 2": ["O 1.427 0.582 1.887", "Si 0.334 0.041 0.749", "O -0.686 1.538 1.219", "O -0.944 -0.907 1.276", "Si 0.406 0.592 -1.551", "Ge -1.482 -0.423 -2.620", "Ge 0.292 2.946 -1.961", "Ge 2.359 -0.235 -2.652", "O 1.350 -1.364 0.204", "O 1.879 -2.251 1.246", "C 1.133 -3.347 1.456", "C 1.834 -4.313 2.363", "O 0.033 -3.516 0.958", "O -3.629 -0.589 0.806", "O -3.009 1.959 0.151", "O 0.484 3.853 1.645", "H 2.259 0.088 1.917", "H -0.210 2.413 1.362", "H -0.808 -1.855 1.075", "H -1.672 -1.876 -2.132", "H -1.289 -0.465 -4.153", "H -2.793 0.344 -2.344", "H 1.461 3.694 -1.278", "H -1.025 3.564 -1.445", "H 0.386 3.232 -3.476", "H 3.638 0.103 -1.854", "H 2.306 -1.768 -2.832", "H 2.512 0.392 -4.058", "H -2.679 -0.733 1.035", "H 1.109 -4.713 3.085", "H 2.202 -5.147 1.743", "H 2.683 -3.850 2.881", "H -4.110 -0.676 1.643", "H -3.392 1.061 0.328", "H -2.916 2.010 -0.814", "H -1.580 1.722 0.773", "H 1.034 3.824 2.444", "H 1.101 4.071 0.927"], "saddle 3": ["O 1.399 0.711 2.042", "Si 0.327 0.148 0.899", "O -0.653 1.662 1.171", "O -0.942 -0.783 1.449", "Si 0.469 0.454 -1.505", "Ge -1.451 -0.622 -2.447", "Ge 0.373 2.789 -2.041", "Ge 2.391 -0.428 -2.611", "O 1.318 -1.137 0.247", "O 1.956 -2.245 1.264", "C 1.168 -3.279 1.474", "C 1.885 -4.410 2.165", "O -0.014 -3.333 1.140", "O -3.621 -0.467 0.979", "O -2.960 2.002 0.122", "O 0.551 3.941 1.542", "H 2.220 0.202 2.103", "H -0.180 2.549 1.292", "H -0.774 -1.741 1.293", "H -1.614 -2.042 -1.865", "H -1.302 -0.756 -3.980", "H -2.756 0.155 -2.177", "H 1.543 3.562 -1.389", "H -0.943 3.446 -1.577", "H 0.488 2.981 -3.571", "H 2.348 -1.970 -2.660", "H 2.495 0.086 -4.067", "H 3.686 -0.012 -1.878", "H -2.672 -0.616 1.211", "H 1.209 -4.867 2.901", "H 2.129 -5.164 1.399", "H 2.814 -4.078 2.645", "H -4.096 -0.480 1.824", "H -3.358 1.128 0.376", "H -2.890 1.979 -0.846", "H -1.561 1.815 0.717", "H -0.088 4.670 1.587", "H 1.109 4.149 0.774"], "the products' complex": ["O 0.522 1.794 2.838", "Si 1.104 1.056 1.512", "O 1.513 2.112 0.309", "O 2.462 0.270 1.949", "Si -1.016 -1.248 0.893", "Ge -3.238 -0.475 0.453", "Ge -0.342 -2.739 -0.853", "Ge -0.904 -2.322 3.032", "O -0.003 0.062 0.864", "O 3.178 -0.744 -0.549", "C 2.741 -0.445 -1.655", "C 2.886 -1.301 -2.876", "O 2.089 0.690 -1.883", "O -1.800 2.903 1.974", "O -0.806 3.088 -0.626", "O -0.794 1.074 -2.457", "H -0.358 2.232 2.684", "H 0.742 2.616 -0.070", "H 2.906 -0.152 1.181", "H -3.310 0.241 -0.914", "H -3.722 0.518 1.534", "H -4.226 -1.661 0.424", "H 1.113 -3.214 -0.664", "H -1.256 -3.983 -0.873", "H -0.447 -2.049 -2.229", "H 0.530 -2.808 3.334", "H -1.846 -3.543 3.068", "H -1.327 -1.353 4.158", "H -1.583 2.989 1.017", "H 3.455 -0.749 -3.640", "H 3.397 -2.239 -2.629", "H 1.889 -1.510 -3.292", "H -2.518 2.252 2.007", "H -0.913 2.385 -1.319", "H -0.876 3.936 -1.090", "H 0.122 0.753 -2.365", "H 1.990 1.242 -1.050", "H -1.351 0.321 -2.201"]}, "run_times": ["search by a learned potential (OrbMol-v2) plus a model of solvation (38 atoms): 858 s on 32 vCPUs (AMD EPYC).", "convergence of saddles, with the descents to their ends, by B3LYP-D4 in C-PCM water, in PySCF, 4 runs (38 atoms): 2,560 to 3,559 s each on 16 vCPUs (AMD EPYC, Intel Xeon).", "relaxation of the lowest candidates by B3LYP-D4 in C-PCM water, in PySCF, 4 runs (38 atoms): 1,521 to 2,079 s each on 16 vCPUs (AMD EPYC, Intel Xeon).", "vibrations by B3LYP-D4 in C-PCM water, in PySCF, 14 runs (38 atoms): 1,478 to 2,563 s each on 32 vCPUs (AMD EPYC, Intel Xeon).", "def2-TZVPD single points in PySCF, in four functionals in SMD water, and in ωB97M-V also in C-PCM and a vacuum, 8 runs (38 atoms): 1,048 to 2,254 s each on 16 vCPUs (AMD EPYC, Intel Xeon).", "search by a learned potential (OrbMol-v2) plus a model of solvation, 3 runs (18 to 21 atoms): 279 to 634 s each on 16 vCPUs (AMD EPYC).", "relaxation of the lowest candidates by B3LYP-D4 in C-PCM water, in PySCF, 2 runs (20 to 21 atoms): 371 to 420 s each on 8 vCPUs (AMD EPYC, Intel Xeon).", "vibrations by B3LYP-D4 in C-PCM water, in PySCF, 3 runs (18 to 21 atoms): 214 to 698 s each on 16 vCPUs (AMD EPYC).", "relaxation of the lowest candidates by B3LYP-D4 in C-PCM water, in PySCF, 3 runs (8 to 18 atoms): 30 to 246 s each on 4 vCPUs (AMD EPYC).", "search by a learned potential (OrbMol-v2) plus a model of solvation, 2 runs (8 to 9 atoms): 22 to 279 s each on 4 vCPUs (AMD EPYC).", "vibrations by B3LYP-D4 in C-PCM water, in PySCF, 2 runs (8 to 9 atoms): 50 to 58 s each on 4 vCPUs (AMD EPYC).", "def2-TZVPD single points in PySCF, in four functionals in SMD water, and in ωB97M-V also in C-PCM and a vacuum, 5 runs (8 to 21 atoms): 44 to 752 s each on 4 vCPUs (AMD EPYC)."]}